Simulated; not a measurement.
{"formula": "HfTa5C6", "space_group": "C2/m", "property": "plasma frequency and Fermi velocity", "method": {"name": "r²SCAN", "program": "The DFT code and BoltzTraP2 26.3.1", "known_error": "In our tests on 28 metals, its plasma frequencies missed the measured ones by 13% in the median and were mostly too high, most of all in the magnets Fe and FeSn, at 1.7 and 2.6 times the measured."}, "notes": ["BoltzTraP2 interpolated the bands from 11263 irreducible k-points. The sums over the Fermi surface are at 300 K, without spin–orbit coupling. The plasma frequency is Drude's, unscreened. All electrons are taken to have one mean free path λ, which isn't calculated. Correlations that make electrons heavier are left out."], "values": {"plasma_frequency_eV": 6.74, "rms_fermi_velocity_1e5_m_per_s": 8.34, "resistivity_times_mean_free_path_1e-16_ohm_m2": 9.32, "lowest_plasma_frequency_eV": 6.37, "highest_plasma_frequency_eV": 6.92, "resistivity_times_mean_free_path_along_best_axis_1e-16_ohm_m2": 8.79, "resistivity_times_mean_free_path_along_worst_axis_1e-16_ohm_m2": 10.2}, "structure": {"cell": {"a": 5.495, "b": 9.52, "c": 5.496, "beta": 109.46}, "sites": [["Hf", "2a", 0, 0, 0], ["Ta", "2d", 0, 0.5, 0.5], ["Ta", "4g", 0, 0.3332, 0], ["Ta", "4h", 0, 0.1658, 0.5], ["C", "4i", 0.2531, 0, 0.7494], ["C", "8j", 0.2472, 0.3317, 0.7463]], "relaxed_in": "r²SCAN", "starting_structure": "a calculated one from the Alexandria database"}, "ground_state": {"method": "r²SCAN", "program": "dft", "energy_above_hull_meV_per_atom": 0, "magnetic_order": "none"}, "notes_on_the_results": {"notes": ["The plasma frequency is 6.92 eV at 30° from the normal to the bc plane, 6.92 along b and 6.37 at 30° from c, with a root mean square of 6.74.", "The resistivity times λ is 8.79 × 10⁻¹⁶ Ω m² at 33° from the normal to the bc plane, 9.07 along b and 10.2 at 33° from c, with a harmonic mean of 9.32."]}, "run_times": {"this_property": ["r²SCAN single point with band energies, 17 runs (12 atoms, 288 k-points): from 8 s (bands at 165 k-points) to 33 s (bands at 320 k-points) on 16 vCPUs, summing to 6.0 min.", "BoltzTraP2, band interpolation and Boltzmann transport, 3 runs (12 atoms, 6 bands): from 20 s (165 irreducible k-points) to 26 s (1,241 irreducible k-points) on 4 vCPUs (Intel Xeon), summing to 68 s.", "BoltzTraP2, band interpolation and Boltzmann transport, 2 runs (12 atoms, 6 bands): 40 s (4,069 irreducible k-points) and 6.5 min (11,263 irreducible k-points) on 32 vCPUs (AMD EPYC).", "Together these used 5.5 vCPU-hours."]}}